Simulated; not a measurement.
{"formula": "CrPt", "space_group": "P4/mmm", "property": "magnetocrystalline anisotropy and orbital moments", "method": {"name": "r²SCAN with spin–orbit coupling, in the projected form, by second variation, summed by tetrahedra", "program": "dft", "known_error": "On 20 ferromagnetic metals in our tests, given their measured structures and orders, it had the measured easy direction for 16 and the anisotropy constant within a factor of two for 10, but another order can reverse its sign. r²SCAN has no unique form for spins that can tilt. On 60 random magnets with small cells, in the DFT code but with smearing, older PAW data and coarser k-meshes, the spin–orbit part in its multicollinear form, which we trust less, differed from the projected form's by a median of 21%, and had the other sign for 6. In the projected form, second variation came within 10% of self-consistent runs for 56 of the 58 of those that had both."}, "notes": ["In the calculated order, spins are opposed in all of the Cr–Cr pairs at 2.74 Å and in none at 3.81 Å. The real crystal's pattern can be another.", "With so heavy an element, second variation can be a third off a self-consistent result.", "The anisotropy is for 0 K, and includes the dipolar energy. We haven't tested the orbital moments against measurements.", "The remaining notes are on the crystal's structure and ground state.", "r²SCAN can give a metal moments that are too large, or that the real one lacks, and can choose the wrong order.", "r²SCAN's large moments on Cr made several metals' volumes over 5% too large in our tests."], "caution": "The crystal's structure or ground state is in some doubt; see the notes after the results.", "values": {"anisotropy_constant_MJ_per_m3": -12.9, "anisotropy_energy_meV_per_magnetic_atom": -2.3, "easy_plane_at_right_angles_to": "c", "direction_is_clear_of_the_k_point_error": true, "orbital_moments_μB": {"spins along c": {"Cr": 0.021}, "spins along a": {"Cr": 0.052}}}, "structure": {"cell": {"a": 2.739, "c": 3.808}, "sites": [["Cr", "1a", 0, 0, 0], ["Pt", "1d", 0.5, 0.5, 0.5]], "relaxed_in": "r²SCAN", "starting_structure": "a calculated one from the Materials Project"}, "ground_state": {"method": "r²SCAN", "program": "dft", "energy_above_hull_meV_per_atom": 0, "magnetic_order": "antiferromagnetic"}, "notes_on_the_results": {"notes": ["Spin–orbit coupling is added to the collinear state by second variation. In r²SCAN the spin moments within atomic spheres are Cr ±3.05 μB.", "The spins lie in the plane at right angles to c. Along c they cost 2.31 meV per magnetic atom more, so K = −12.94 MJ/m³, to within about 0.35 from the k-points and how they are summed.", "In meV per magnetic atom, the energy along a less that along c is made of −2.35 from spin–orbit coupling in second variation with smearing, −0.02 from removing the smearing and +0.06 from the dipolar fields between the atoms (without a sample's shape). Half the change in each element's spin–orbit energy is Cr +0.29, Pt −2.56. That splits what two elements cause together equally between them, and would add up to the first part if second order were exact.", "Orbital moments are means over a site's atoms, projected on orthogonalised (Löwdin) atomic orbitals, in second variation, and positive where parallel to the atom's spin.", "The dipolar part is summed over the spin density of the run without spin–orbit coupling. It leaves out each atom's field on itself, taking an atom to be all the points that lie nearest to it.", "In its projected form, r²SCAN sees the spin density only along the direction that is being tested, so a tilt of the spins away from that direction has no exchange field.", "The finest k-mesh has 5,488 points. The directions' energies are summed on it by tetrahedra, which have no smearing but converge more slowly with the k-mesh. The density, the spin and orbital moments and the elements' shares have a Gaussian smearing of 0.1 eV. The PAW data and the cutoff, of 627 eV, are the defaults of the DFT code.", "The remaining notes are on the crystal's structure and ground state.", "Learned potentials relaxed some other structures of this formula and put them higher, and DFT didn't calculate them, so one may still be lower."]}, "run_times": {"this_property": ["r²SCAN single point (4 atoms, 686 k-points, spin-polarised): 10 s on 4 vCPUs (Intel Xeon).", "NumPy and SciPy, dipolar sum over the spin density: 1 s on 4 vCPUs (Intel Xeon).", "r²SCAN single point with force-theorem magnetic anisotropy, continued from the converged state (4 atoms, 686 k-points, 5,488-point k-mesh for the non-self-consistent bands, spin-polarised): 62 s on 4 vCPUs (Intel Xeon).", "Together these used 4.9 vCPU-minutes."]}}